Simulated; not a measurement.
{"formula": "La2OSe2", "space_group": "P2_1/c", "property": "elastic stiffness", "method": {"name": "r²SCAN, from the stresses under strains of about 1% with the atoms relaxed, at 0 K", "program": "dft", "known_error": "In our tests of r²SCAN on semiconductors and insulators without moments, the bulk modulus was typically 6% from the measured one (167 crystals), and the shear modulus 4%, mostly too high (57)."}, "notes": ["The constants are the independent ones, in Voigt's notation, with x along a and y in the plane of a and b.", "The first three moduli are a polycrystal's, as Hill's means of Reuss's and Voigt's bounds, and they give the sound speeds and the Debye temperature. The hydrostatic bulk modulus is a single crystal's, in the limit of zero pressure. The minimum conductivity is Cahill's estimate of what vibrations alone would carry in the same solid fully disordered, at high temperature, and isn't the crystal's.", "An elastically stable crystal can still have unstable vibrations.", "The remaining notes are on the crystal's structure and ground state.", "The gap in r²SCAN is typically 20 to 30% too narrow, by our tests."], "values": {"bulk_modulus_GPa": 72.7, "shear_modulus_GPa": 32.5, "young_modulus_GPa": 84.8, "poisson_ratio": 0.31, "elastically_stable": true, "elastic_constants_GPa": {"C11": 111, "C12": 58.0, "C13": 42.3, "C22": 105, "C23": 58.8, "C33": 124, "C44": 36.6, "C55": 28.2, "C66": 41.6, "C15": -7.0, "C25": -2.7, "C35": -5.2, "C46": -2.3}, "density_g_per_cm3": 6.05, "hydrostatic_bulk_modulus_GPa": 72.2, "bulk_modulus_bounds_GPa": [72.2, 73.2], "shear_modulus_bounds_GPa": [31.5, 33.4], "universal_anisotropy_index": 0.31, "bulk_over_shear_modulus": 2.24, "young_moduli_along_x_y_z_GPa": [77.5, 62.3, 89.9], "linear_compressibilities_along_x_y_z_per_TPa": [5.27, 4.23, 4.35], "longitudinal_sound_speed_km_per_s": 4.38, "transverse_sound_speed_km_per_s": 2.32, "mean_sound_speed_km_per_s": 2.59, "debye_temperature_K": 264, "minimum_lattice_thermal_conductivity_W_per_m_K": 0.59}, "structure": {"cell": {"a": 9.011, "b": 7.487, "c": 7.453, "beta": 99.47}, "sites": [["La", "4e", 0.0761, 0.1432, 0.3227], ["La", "4e", 0.3563, 0.5524, 0.2448], ["O", "4e", 0.1143, 0.0845, 0.6484], ["Se", "4e", 0.1762, 0.6359, 0.561], ["Se", "4e", 0.4213, 0.2243, 0.4719]], "relaxed_in": "r²SCAN", "starting_structure": "a calculated one from the Materials Project"}, "ground_state": {"method": "r²SCAN", "program": "dft", "energy_above_hull_meV_per_atom": 0, "magnetic_order": "none"}, "run_times": {"this_property": ["r²SCAN relaxation in a fixed cell for the elastic constants, 9 runs (20 atoms, 40 k-points): from 17 s (3 steps) to 46 s (5 steps) on 16 vCPUs, summing to 4.5 min."]}}